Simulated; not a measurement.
{"material": "amorphous Ba₀.₆Ca₀.₄O₁ on GaN", "family": "amorphous insulators on GaN and silicon carbide", "design": {"channel": "GaN", "host": "Ba", "guest": "Ca", "share": 0.4, "nitrogen": 0}, "what": "one periodic stack of amorphous Ba₀.₆Ca₀.₄O₁ and GaN(0001), with two interfaces", "formula": "Ba30Ca20Ga120H18N120O59", "method": "Quenched from the melt with the learned potential PET-MAD, and partly relaxed in r²SCAN with the channel's inner planes held. The barriers use this stack's line-up, HSE06 edges for the channel, and dielectric-dependent PBE0 edges for the vibrating glass. The channel is two mirrored halves, whose backs are capped with hydrogen and face each other across a gap.", "check_against_measurements": {"summary": "Barriers for holes were compared with 18 photoemission values from three groups, mostly of simple oxides on GaN. A change of insulator within one group's values was 0.63 eV off, against 1.03 eV for predicting no change, but among the metal oxides alone it was hardly better than predicting no change. Barriers for electrons failed the same check (1.6 eV off, no better than no change), and oxynitrides, the interface's own dipole and the other properties are unchecked.", "properties": {"barrier for holes": {"bar": "missed, with an error in a change of 0.63 eV, where 0.5 was allowed and predicting no change gives 1.03", "least_change_taken_as_resolved": "0.65 eV"}}, "failed": {"barrier for electrons": "an error in a change of 1.63 eV, against a bar of 0.50 and 1.60 for predicting no change"}}, "known_limit": "Against 12 measured cases on GaN and SiC, ten of this method's conduction edges were within about 0.8 eV, as often high as low. MgO's was about 3 eV too low, and that of an oxide of Al and Ti 1.5 eV too high. So a change in the barrier for electrons between insulators was no better than predicting none.", "caveats": ["By our own rule, a cell is partly crystallised if its cations' strongest Bragg peak is over half a perfect crystal's. Glassy ones have 0.15 to 0.4 of it, and some lie between.", "The hybrid's gaps of these glasses can miss those of real films by about 2 eV either way. Silica's is 9.9 eV against a measured 8.9 (Afanas'ev and Stesmans, 2000), and MgO's barriers on GaN are 2.3 eV for holes and 0.1 for electrons, against a measured 1.2 and 2.8 (Supardan and colleagues, 2019)."], "quench_ps": 13.8, "partly_crystallised": false, "strongest_bragg_peak_of_the_cations": 0.238, "barriers_ev": {"electrons": 1.42, "holes": -0.353}, "r2scan_gap_at_one_k_point_ev": 0.972, "largest_force_left_ev_angstrom": 0.997, "structure_from_learned_potential": {"lattice_angstrom": [[9.567, 5.524, 0.0], [-9.567, 5.524, 0.0], [0.0, 0.0, 55.976]], "sites_fractional": [["Ga", 0.9964, 0.496, 0.4938], ["Ga", 0.1746, 0.8346, 0.5026], ["Ga", 0.9918, 0.9983, 0.5026], ["Ga", 0.1706, 0.3479, 0.5033], ["Ga", 0.3323, 0.6646, 0.4944], ["Ga", 0.3244, 0.1685, 0.5051], ["Ga", 0.507, 0.4995, 0.5023], ["Ga", 0.6615, 0.8292, 0.5036], ["Ga", 0.4976, 0.0028, 0.4939], ["Ga", 0.6538, 0.3212, 0.5035], ["Ga", 0.8366, 0.665, 0.5028], ["Ga", 0.8378, 0.1678, 0.5039], ["N", 0.1648, 0.6649, 0.4887], ["N", 0.3314, 0.0049, 0.4898], ["N", 0.1602, 0.172, 0.4915], ["N", 0.3406, 0.5027, 0.4891], ["N", 0.4969, 0.8342, 0.4886], ["N", 0.4941, 0.3276, 0.4903], ["N", 0.6722, 0.6691, 0.4905], ["N", 0.8246, 0.9971, 0.4905], ["N", 0.6697, 0.1655, 0.4898], ["N", 0.8259, 0.4919, 0.4903], ["N", 0.0051, 0.8337, 0.491], ["N", 0.9999, 0.3314, 0.4891], ["Ga", 0.1665, 0.6685, 0.4531], ["Ga", 0.3306, 0.0016, 0.4545], ["Ga", 0.1658, 0.167, 0.4562], ["Ga", 0.3342, 0.4971, 0.4542], ["Ga", 0.5024, 0.8338, 0.4532], ["Ga", 0.4984, 0.3316, 0.4557], ["Ga", 0.6674, 0.6671, 0.4556], ["Ga", 0.8324, 0.9995, 0.4558], ["Ga", 0.6705, 0.1697, 0.4546], ["Ga", 0.8292, 0.4992, 0.4546], ["Ga", 0.9999, 0.8338, 0.4558], ["Ga", 0.0002, 0.33, 0.4542], ["N", 0.0, 0.5, 0.4434], ["N", 0.1667, 0.8333, 0.4434], ["N", 0.0, 0.0, 0.4434], ["N", 0.1667, 0.3333, 0.4434], ["N", 0.3333, 0.6667, 0.4434], ["N", 0.3333, 0.1667, 0.4434], ["N", 0.5, 0.5, 0.4434], ["N", 0.6667, 0.8333, 0.4434], ["N", 0.5, 0.0, 0.4434], ["N", 0.6667, 0.3333, 0.4434], ["N", 0.8333, 0.6667, 0.4434], ["N", 0.8333, 0.1667, 0.4434], ["Ga", 0.0, 0.5, 0.4084], ["Ga", 0.1667, 0.8333, 0.4084], ["Ga", 0.0, 0.0, 0.4084], ["Ga", 0.1667, 0.3333, 0.4084], ["Ga", 0.3333, 0.6667, 0.4084], ["Ga", 0.3333, 0.1667, 0.4084], ["Ga", 0.5, 0.5, 0.4084], ["Ga", 0.6667, 0.8333, 0.4084], ["Ga", 0.5, 0.0, 0.4084], ["Ga", 0.6667, 0.3333, 0.4084], ["Ga", 0.8333, 0.6667, 0.4084], ["Ga", 0.8333, 0.1667, 0.4084], ["N", 0.1667, 0.6667, 0.397], ["N", 0.3333, 1.0, 0.397], ["N", 0.1667, 0.1667, 0.397], ["N", 0.3333, 0.5, 0.397], ["N", 0.5, 0.8333, 0.397], ["N", 0.5, 0.3333, 0.397], ["N", 0.6667, 0.6667, 0.397], ["N", 0.8333, 1.0, 0.397], ["N", 0.6667, 0.1667, 0.397], ["N", 0.8333, 0.5, 0.397], ["N", 0.0, 0.8333, 0.397], ["N", 1.0, 0.3333, 0.397], ["Ga", 0.1667, 0.6667, 0.362], ["Ga", 0.3333, 1.0, 0.362], ["Ga", 0.1667, 0.1667, 0.362], ["Ga", 0.3333, 0.5, 0.362], ["Ga", 0.5, 0.8333, 0.362], ["Ga", 0.5, 0.3333, 0.362], ["Ga", 0.6667, 0.6667, 0.362], ["Ga", 0.8333, 1.0, 0.362], ["Ga", 0.6667, 0.1667, 0.362], ["Ga", 0.8333, 0.5, 0.362], ["Ga", 0.0, 0.8333, 0.362], ["Ga", 1.0, 0.3333, 0.362], ["N", 0.0, 0.5, 0.3506], ["N", 0.1667, 0.8333, 0.3506], ["N", 0.0, 0.0, 0.3506], ["N", 0.1667, 0.3333, 0.3506], ["N", 0.3333, 0.6667, 0.3506], ["N", 0.3333, 0.1667, 0.3506], ["N", 0.5, 0.5, 0.3506], ["N", 0.6667, 0.8333, 0.3506], ["N", 0.5, 0.0, 0.3506], ["N", 0.6667, 0.3333, 0.3506], ["N", 0.8333, 0.6667, 0.3506], ["N", 0.8333, 0.1667, 0.3506], ["Ga", 0.0, 0.5, 0.3156], ["Ga", 0.1667, 0.8333, 0.3156], ["Ga", 0.0, 0.0, 0.3156], ["Ga", 0.1667, 0.3333, 0.3156], ["Ga", 0.3333, 0.6667, 0.3156], ["Ga", 0.3333, 0.1667, 0.3156], ["Ga", 0.5, 0.5, 0.3156], ["Ga", 0.6667, 0.8333, 0.3156], ["Ga", 0.5, 0.0, 0.3156], ["Ga", 0.6667, 0.3333, 0.3156], ["Ga", 0.8333, 0.6667, 0.3156], ["Ga", 0.8333, 0.1667, 0.3156], ["N", 0.1667, 0.6667, 0.3042], ["N", 0.3333, 1.0, 0.3042], ["N", 0.1667, 0.1667, 0.3042], ["N", 0.3333, 0.5, 0.3042], ["N", 0.5, 0.8333, 0.3042], ["N", 0.5, 0.3333, 0.3042], ["N", 0.6667, 0.6667, 0.3042], ["N", 0.8333, 1.0, 0.3042], ["N", 0.6667, 0.1667, 0.3042], ["N", 0.8333, 0.5, 0.3042], ["N", 0.0, 0.8333, 0.3042], ["N", 1.0, 0.3333, 0.3042], ["H", 0.3333, 1.0, 0.286], ["H", 0.1667, 0.1667, 0.286], ["H", 0.3333, 0.5, 0.286], ["H", 0.5, 0.8333, 0.286], ["H", 0.6667, 0.6667, 0.286], ["H", 0.6667, 0.1667, 0.286], ["H", 0.8333, 0.5, 0.286], ["H", 0.0, 0.8333, 0.286], ["H", 1.0, 0.3333, 0.286], ["Ga", 0.0021, 0.52, 0.0015], ["Ga", 0.149, 0.8183, 0.0017], ["Ga", 0.0023, 0.9982, 0.9978], ["Ga", 0.1697, 0.3403, 0.006], ["Ga", 0.3334, 0.6653, 0.9987], ["Ga", 0.3343, 0.1647, 0.0066], ["Ga", 0.5045, 0.495, 0.9968], ["Ga", 0.6714, 0.8394, 0.9973], ["Ga", 0.4949, 0.9937, 0.9972], ["Ga", 0.6726, 0.3329, 0.9983], ["Ga", 0.8448, 0.6647, 0.0026], ["Ga", 0.8375, 0.1688, 0.9983], ["N", 0.1745, 0.6696, 0.0134], ["N", 0.3238, 0.9913, 0.0106], ["N", 0.1672, 0.1698, 0.0111], ["N", 0.3421, 0.5019, 0.0111], ["N", 0.5001, 0.8317, 0.0105], ["N", 0.5034, 0.3305, 0.0112], ["N", 0.6713, 0.6656, 0.0091], ["N", 0.8406, 0.0041, 0.0107], ["N", 0.6644, 0.1614, 0.01], ["N", 0.8291, 0.4943, 0.0136], ["N", 0.998, 0.8382, 0.0135], ["N", 0.0035, 0.3454, 0.0106], ["Ga", 0.1683, 0.6667, 0.0474], ["Ga", 0.3331, 0.9964, 0.0467], ["Ga", 0.1644, 0.1649, 0.0474], ["Ga", 0.3371, 0.5031, 0.0465], ["Ga", 0.5006, 0.8336, 0.0453], ["Ga", 0.5035, 0.3361, 0.0466], ["Ga", 0.6672, 0.6676, 0.0452], ["Ga", 0.8337, 0.9999, 0.0454], ["Ga", 0.666, 0.1656, 0.0452], ["Ga", 0.8323, 0.4988, 0.0476], ["Ga", 0.9997, 0.8344, 0.0475], ["Ga", 0.9977, 0.3343, 0.0466], ["N", 0.0, 0.5, 0.0578], ["N", 0.1667, 0.8333, 0.0578], ["N", 0.0, 0.0, 0.0578], ["N", 0.1667, 0.3333, 0.0578], ["N", 0.3333, 0.6667, 0.0578], ["N", 0.3333, 0.1667, 0.0578], ["N", 0.5, 0.5, 0.0578], ["N", 0.6667, 0.8333, 0.0578], ["N", 0.5, 0.0, 0.0578], ["N", 0.6667, 0.3333, 0.0578], ["N", 0.8333, 0.6667, 0.0578], ["N", 0.8333, 0.1667, 0.0578], ["Ga", 0.0, 0.5, 0.0928], ["Ga", 0.1667, 0.8333, 0.0928], ["Ga", 0.0, 0.0, 0.0928], ["Ga", 0.1667, 0.3333, 0.0928], ["Ga", 0.3333, 0.6667, 0.0928], ["Ga", 0.3333, 0.1667, 0.0928], ["Ga", 0.5, 0.5, 0.0928], ["Ga", 0.6667, 0.8333, 0.0928], ["Ga", 0.5, 0.0, 0.0928], ["Ga", 0.6667, 0.3333, 0.0928], ["Ga", 0.8333, 0.6667, 0.0928], ["Ga", 0.8333, 0.1667, 0.0928], ["N", 0.1667, 0.6667, 0.1042], ["N", 0.3333, 1.0, 0.1042], ["N", 0.1667, 0.1667, 0.1042], ["N", 0.3333, 0.5, 0.1042], ["N", 0.5, 0.8333, 0.1042], ["N", 0.5, 0.3333, 0.1042], ["N", 0.6667, 0.6667, 0.1042], ["N", 0.8333, 1.0, 0.1042], ["N", 0.6667, 0.1667, 0.1042], ["N", 0.8333, 0.5, 0.1042], ["N", 0.0, 0.8333, 0.1042], ["N", 1.0, 0.3333, 0.1042], ["Ga", 0.1667, 0.6667, 0.1392], ["Ga", 0.3333, 1.0, 0.1392], ["Ga", 0.1667, 0.1667, 0.1392], ["Ga", 0.3333, 0.5, 0.1392], ["Ga", 0.5, 0.8333, 0.1392], ["Ga", 0.5, 0.3333, 0.1392], ["Ga", 0.6667, 0.6667, 0.1392], ["Ga", 0.8333, 1.0, 0.1392], ["Ga", 0.6667, 0.1667, 0.1392], ["Ga", 0.8333, 0.5, 0.1392], ["Ga", 0.0, 0.8333, 0.1392], ["Ga", 1.0, 0.3333, 0.1392], ["N", 0.0, 0.5, 0.1506], ["N", 0.1667, 0.8333, 0.1506], ["N", 0.0, 0.0, 0.1506], ["N", 0.1667, 0.3333, 0.1506], ["N", 0.3333, 0.6667, 0.1506], ["N", 0.3333, 0.1667, 0.1506], ["N", 0.5, 0.5, 0.1506], ["N", 0.6667, 0.8333, 0.1506], ["N", 0.5, 0.0, 0.1506], ["N", 0.6667, 0.3333, 0.1506], ["N", 0.8333, 0.6667, 0.1506], ["N", 0.8333, 0.1667, 0.1506], ["Ga", 0.0, 0.5, 0.1856], ["Ga", 0.1667, 0.8333, 0.1856], ["Ga", 0.0, 0.0, 0.1856], ["Ga", 0.1667, 0.3333, 0.1856], ["Ga", 0.3333, 0.6667, 0.1856], ["Ga", 0.3333, 0.1667, 0.1856], ["Ga", 0.5, 0.5, 0.1856], ["Ga", 0.6667, 0.8333, 0.1856], ["Ga", 0.5, 0.0, 0.1856], ["Ga", 0.6667, 0.3333, 0.1856], ["Ga", 0.8333, 0.6667, 0.1856], ["Ga", 0.8333, 0.1667, 0.1856], ["N", 0.1667, 0.6667, 0.197], ["N", 0.3333, 1.0, 0.197], ["N", 0.1667, 0.1667, 0.197], ["N", 0.3333, 0.5, 0.197], ["N", 0.5, 0.8333, 0.197], ["N", 0.5, 0.3333, 0.197], ["N", 0.6667, 0.6667, 0.197], ["N", 0.8333, 1.0, 0.197], ["N", 0.6667, 0.1667, 0.197], ["N", 0.8333, 0.5, 0.197], ["N", 0.0, 0.8333, 0.197], ["N", 1.0, 0.3333, 0.197], ["H", 0.3333, 1.0, 0.2152], ["H", 0.1667, 0.1667, 0.2152], ["H", 0.3333, 0.5, 0.2152], ["H", 0.5, 0.8333, 0.2152], ["H", 0.6667, 0.6667, 0.2152], ["H", 0.6667, 0.1667, 0.2152], ["H", 0.8333, 0.5, 0.2152], ["H", 0.0, 0.8333, 0.2152], ["H", 1.0, 0.3333, 0.2152], ["Ca", 0.3846, 0.5986, 0.5506], ["Ba", 0.9111, 0.6436, 0.6128], ["Ca", 0.6622, 0.1676, 0.9476], ["O", 0.0028, 0.6685, 0.9793], ["Ca", 0.0526, 0.0412, 0.6786], ["O", 0.2905, 0.1524, 0.537], ["Ba", 0.8257, 0.7018, 0.6709], ["O", 0.8435, 0.7133, 0.7464], ["O", 0.5992, 0.8114, 0.7604], ["O", 0.1908, 0.3679, 0.8135], ["Ba", 0.4606, 0.6201, 0.6745], ["O", 0.4925, 0.4657, 0.965], ["O", 0.2093, 0.823, 0.5339], ["Ba", 0.3352, 0.3189, 0.7201], ["O", 0.8888, 0.5527, 0.9038], ["Ca", 0.3114, 0.8046, 0.9436], ["O", 0.6151, 0.5696, 0.7027], ["O", 0.519, 0.2663, 0.7061], ["Ca", 0.0243, 0.6837, 0.7655], ["Ba", 0.0971, 0.1919, 0.5576], ["Ca", 0.4796, 0.4453, 0.6178], ["O", 0.9679, 0.1652, 0.6594], ["Ba", 0.0409, 0.3984, 0.939], ["Ba", 0.3931, 0.0195, 0.6992], ["Ba", 0.1912, 0.4814, 0.598], ["O", 0.689, 0.0265, 0.5973], ["O", 0.7122, 0.3676, 0.967], ["Ba", 0.5086, 0.6611, 0.9401], ["O", 0.4305, 0.4856, 0.5806], ["O", 0.3433, 0.5357, 0.6326], ["O", 0.1839, 0.4227, 0.5333], ["O", 0.1666, 0.8598, 0.9253], ["O", 0.8571, 0.196, 0.5359], ["Ba", 0.9671, 0.369, 0.8141], ["O", 0.0849, 0.8627, 0.5867], ["O", 0.328, 0.2748, 0.7683], ["O", 0.7879, 0.7555, 0.9259], ["Ca", 0.035, 0.8462, 0.5482], ["Ba", 0.3839, 0.5117, 0.7864], ["Ca", 0.405, 0.7872, 0.7408], ["O", 0.0468, 0.9812, 0.9671], ["O", 0.6444, 0.1822, 0.6577], ["O", 0.4587, 0.994, 0.9654], ["Ba", 0.7789, 0.7906, 0.7863], ["Ba", 0.292, 0.1391, 0.9375], ["O", 0.0297, 0.9093, 0.6461], ["Ba", 0.7239, 0.2941, 0.8885], ["O", 0.5466, 0.1253, 0.7918], ["Ba", 0.7519, 0.6629, 0.8872], ["Ba", 0.6885, 0.0842, 0.7604], ["Ca", 0.1969, 0.3206, 0.6493], ["O", 0.3646, 0.7482, 0.5793], ["Ca", 0.2204, 0.0703, 0.6167], ["Ca", 0.6816, 0.7603, 0.725], ["Ba", 0.6858, 0.664, 0.5629], ["O", 0.8705, 0.9222, 0.7049], ["Ba", 0.8878, 0.0164, 0.6215], ["Ba", 0.6508, 0.3851, 0.8074], ["O", 0.7049, 0.4616, 0.5828], ["Ba", 0.1119, 0.136, 0.7972], ["O", 0.6057, 0.5887, 0.8069], ["Ba", 0.6537, 0.2372, 0.6115], ["Ba", 0.6279, 0.0202, 0.5556], ["O", 0.2543, 0.6279, 0.9121], ["Ba", 0.8808, 0.0264, 0.9362], ["Ca", 0.0217, 0.9238, 0.7337], ["O", 0.5088, 0.4961, 0.5342], ["O", 0.2112, 0.4241, 0.6898], ["Ca", 0.5542, 0.3223, 0.6667], ["O", 0.1163, 0.9254, 0.7714], ["O", 0.1635, 0.2669, 0.9224], ["O", 0.9599, 0.4517, 0.6152], ["O", 0.8581, 0.6433, 0.5347], ["O", 0.3554, 0.2524, 0.6457], ["O", 0.2843, 0.6327, 0.9675], ["Ba", 0.9101, 0.3665, 0.6584], ["O", 0.6786, 0.5066, 0.6416], ["O", 0.4143, 0.1123, 0.5913], ["Ca", 0.1166, 0.5342, 0.7091], ["O", 0.7386, 0.2637, 0.8403], ["O", 0.886, 0.5017, 0.7882], ["O", 0.5425, 0.2342, 0.9221], ["O", 0.6671, 0.8376, 0.6498], ["Ca", 0.2925, 0.9027, 0.572], ["Ba", 0.2887, 0.4274, 0.8911], ["O", 0.6731, 0.8602, 0.9657], ["O", 0.8712, 0.1962, 0.967], ["Ca", 0.3558, 0.0786, 0.7676], ["O", 0.953, 0.9726, 0.5344], ["O", 0.4542, 0.0051, 0.7416], ["O", 0.1943, 0.0608, 0.7094], ["O", 0.1737, 0.6387, 0.744], ["O", 0.5278, 0.5111, 0.904], ["O", 0.8172, 0.2014, 0.9169], ["Ca", 0.4783, 0.3111, 0.5599], ["Ba", 0.6331, 0.0365, 0.8239], ["O", 0.5916, 0.7994, 0.5339], ["Ca", 0.6354, 0.4467, 0.937], ["Ba", 0.7383, 0.4643, 0.7249], ["Ba", 0.7156, 0.0114, 0.6807], ["O", 0.1337, 0.2146, 0.6073], ["O", 0.8482, 0.0946, 0.7984], ["Ca", 0.9697, 0.7747, 0.9458], ["Ca", 0.1127, 0.6957, 0.8986], ["Ba", 0.4867, 0.833, 0.6197], ["Ba", 0.8636, 0.4328, 0.5541], ["O", 0.633, 0.2815, 0.5352], ["O", 0.9248, 0.5214, 0.6941], ["O", 0.4993, 0.8052, 0.7052]]}, "structure_after_r2scan": {"lattice_angstrom": [[9.567, 5.524, 0.0], [-9.567, 5.524, 0.0], [0.0, 0.0, 55.976]], "sites_fractional": [["Ga", 0.997, 0.4963, 0.4949], ["Ga", 0.1782, 0.8337, 0.5017], ["Ga", 0.9905, 0.9954, 0.5025], ["Ga", 0.1712, 0.3475, 0.5039], ["Ga", 0.3335, 0.6655, 0.4961], ["Ga", 0.3219, 0.1648, 0.505], ["Ga", 0.5062, 0.4975, 0.5038], ["Ga", 0.661, 0.8284, 0.5037], ["Ga", 0.4976, 0.0021, 0.4949], ["Ga", 0.6562, 0.3215, 0.5033], ["Ga", 0.8451, 0.666, 0.5032], ["Ga", 0.8374, 0.1668, 0.5034], ["N", 0.1656, 0.6629, 0.4885], ["N", 0.333, 0.0057, 0.4891], ["N", 0.1588, 0.1707, 0.4916], ["N", 0.3413, 0.503, 0.4897], ["N", 0.4972, 0.8339, 0.4886], ["N", 0.4939, 0.3268, 0.4908], ["N", 0.6747, 0.6672, 0.4916], ["N", 0.8247, 0.9957, 0.4903], ["N", 0.6699, 0.1647, 0.4895], ["N", 0.8268, 0.4915, 0.49], ["N", 0.009, 0.8348, 0.4904], ["N", 0.0012, 0.3323, 0.4893], ["Ga", 0.1667, 0.6679, 0.4534], ["Ga", 0.3315, 0.0021, 0.4545], ["Ga", 0.1655, 0.1671, 0.4565], ["Ga", 0.3346, 0.4977, 0.4549], ["Ga", 0.5019, 0.8336, 0.4537], ["Ga", 0.4983, 0.3319, 0.4562], ["Ga", 0.6676, 0.6665, 0.4564], ["Ga", 0.8321, 0.9992, 0.4558], ["Ga", 0.6698, 0.169, 0.4547], ["Ga", 0.8296, 0.4991, 0.4548], ["Ga", 0.0004, 0.834, 0.4558], ["Ga", 0.0005, 0.3306, 0.4546], ["N", 0.0, 0.5, 0.4434], ["N", 0.1667, 0.8333, 0.4434], ["N", 0.0, 0.0, 0.4434], ["N", 0.1667, 0.3333, 0.4434], ["N", 0.3333, 0.6667, 0.4434], ["N", 0.3333, 0.1667, 0.4434], ["N", 0.5, 0.5, 0.4434], ["N", 0.6667, 0.8333, 0.4434], ["N", 0.5, 0.0, 0.4434], ["N", 0.6667, 0.3333, 0.4434], ["N", 0.8333, 0.6667, 0.4434], ["N", 0.8333, 0.1667, 0.4434], ["Ga", 0.0, 0.5, 0.4084], ["Ga", 0.1667, 0.8333, 0.4084], ["Ga", 0.0, 0.0, 0.4084], ["Ga", 0.1667, 0.3333, 0.4084], ["Ga", 0.3333, 0.6667, 0.4084], ["Ga", 0.3333, 0.1667, 0.4084], ["Ga", 0.5, 0.5, 0.4084], ["Ga", 0.6667, 0.8333, 0.4084], ["Ga", 0.5, 0.0, 0.4084], ["Ga", 0.6667, 0.3333, 0.4084], ["Ga", 0.8333, 0.6667, 0.4084], ["Ga", 0.8333, 0.1667, 0.4084], ["N", 0.1667, 0.6667, 0.397], ["N", 0.3333, 1.0, 0.397], ["N", 0.1667, 0.1667, 0.397], ["N", 0.3333, 0.5, 0.397], ["N", 0.5, 0.8333, 0.397], ["N", 0.5, 0.3333, 0.397], ["N", 0.6667, 0.6667, 0.397], ["N", 0.8333, 1.0, 0.397], ["N", 0.6667, 0.1667, 0.397], ["N", 0.8333, 0.5, 0.397], ["N", 0.0, 0.8333, 0.397], ["N", 1.0, 0.3333, 0.397], ["Ga", 0.1667, 0.6667, 0.362], ["Ga", 0.3333, 1.0, 0.362], ["Ga", 0.1667, 0.1667, 0.362], ["Ga", 0.3333, 0.5, 0.362], ["Ga", 0.5, 0.8333, 0.362], ["Ga", 0.5, 0.3333, 0.362], ["Ga", 0.6667, 0.6667, 0.362], ["Ga", 0.8333, 1.0, 0.362], ["Ga", 0.6667, 0.1667, 0.362], ["Ga", 0.8333, 0.5, 0.362], ["Ga", 0.0, 0.8333, 0.362], ["Ga", 1.0, 0.3333, 0.362], ["N", 0.0, 0.5, 0.3506], ["N", 0.1667, 0.8333, 0.3506], ["N", 0.0, 0.0, 0.3506], ["N", 0.1667, 0.3333, 0.3506], ["N", 0.3333, 0.6667, 0.3506], ["N", 0.3333, 0.1667, 0.3506], ["N", 0.5, 0.5, 0.3506], ["N", 0.6667, 0.8333, 0.3506], ["N", 0.5, 0.0, 0.3506], ["N", 0.6667, 0.3333, 0.3506], ["N", 0.8333, 0.6667, 0.3506], ["N", 0.8333, 0.1667, 0.3506], ["Ga", 0.0, 0.5, 0.3156], ["Ga", 0.1667, 0.8333, 0.3156], ["Ga", 0.0, 0.0, 0.3156], ["Ga", 0.1667, 0.3333, 0.3156], ["Ga", 0.3333, 0.6667, 0.3156], ["Ga", 0.3333, 0.1667, 0.3156], ["Ga", 0.5, 0.5, 0.3156], ["Ga", 0.6667, 0.8333, 0.3156], ["Ga", 0.5, 0.0, 0.3156], ["Ga", 0.6667, 0.3333, 0.3156], ["Ga", 0.8333, 0.6667, 0.3156], ["Ga", 0.8333, 0.1667, 0.3156], ["N", 0.1667, 0.6667, 0.3042], ["N", 0.3333, 1.0, 0.3042], ["N", 0.1667, 0.1667, 0.3042], ["N", 0.3333, 0.5, 0.3042], ["N", 0.5, 0.8333, 0.3042], ["N", 0.5, 0.3333, 0.3042], ["N", 0.6667, 0.6667, 0.3042], ["N", 0.8333, 1.0, 0.3042], ["N", 0.6667, 0.1667, 0.3042], ["N", 0.8333, 0.5, 0.3042], ["N", 0.0, 0.8333, 0.3042], ["N", 1.0, 0.3333, 0.3042], ["H", 0.3333, 1.0, 0.286], ["H", 0.1667, 0.1667, 0.286], ["H", 0.3333, 0.5, 0.286], ["H", 0.5, 0.8333, 0.286], ["H", 0.6667, 0.6667, 0.286], ["H", 0.6667, 0.1667, 0.286], ["H", 0.8333, 0.5, 0.286], ["H", 0.0, 0.8333, 0.286], ["H", 1.0, 0.3333, 0.286], ["Ga", 0.0015, 0.5192, 0.0009], ["Ga", 0.1469, 0.8178, 0.0011], ["Ga", 0.9999, 0.9967, 0.9976], ["Ga", 0.1685, 0.3404, 0.0052], ["Ga", 0.3309, 0.6638, 0.9986], ["Ga", 0.3332, 0.1646, 0.0057], ["Ga", 0.5034, 0.4954, 0.9967], ["Ga", 0.6695, 0.8382, 0.9971], ["Ga", 0.4918, 0.9915, 0.9971], ["Ga", 0.6715, 0.3327, 0.9979], ["Ga", 0.8442, 0.6648, 0.0021], ["Ga", 0.8349, 0.1675, 0.998], ["N", 0.172, 0.669, 0.0132], ["N", 0.3224, 0.9912, 0.0105], ["N", 0.1656, 0.1692, 0.0109], ["N", 0.3406, 0.5013, 0.0112], ["N", 0.4985, 0.8305, 0.0105], ["N", 0.5024, 0.3306, 0.0111], ["N", 0.6709, 0.6656, 0.0091], ["N", 0.8387, 0.0034, 0.0106], ["N", 0.6622, 0.1605, 0.0099], ["N", 0.8294, 0.4946, 0.0132], ["N", 0.9969, 0.8376, 0.0135], ["N", 0.0018, 0.3443, 0.0104], ["Ga", 0.168, 0.6668, 0.0471], ["Ga", 0.3327, 0.9964, 0.0463], ["Ga", 0.1644, 0.1651, 0.0471], ["Ga", 0.3368, 0.5028, 0.0463], ["Ga", 0.5003, 0.8334, 0.0452], ["Ga", 0.5032, 0.3358, 0.0463], ["Ga", 0.6673, 0.6676, 0.045], ["Ga", 0.8335, 0.9998, 0.0452], ["Ga", 0.6657, 0.1654, 0.0449], ["Ga", 0.8323, 0.4989, 0.0472], ["Ga", 0.9996, 0.8343, 0.0473], ["Ga", 0.9976, 0.3344, 0.0463], ["N", 0.0, 0.5, 0.0578], ["N", 0.1667, 0.8333, 0.0578], ["N", 0.0, 0.0, 0.0578], ["N", 0.1667, 0.3333, 0.0578], ["N", 0.3333, 0.6667, 0.0578], ["N", 0.3333, 0.1667, 0.0578], ["N", 0.5, 0.5, 0.0578], ["N", 0.6667, 0.8333, 0.0578], ["N", 0.5, 0.0, 0.0578], ["N", 0.6667, 0.3333, 0.0578], ["N", 0.8333, 0.6667, 0.0578], ["N", 0.8333, 0.1667, 0.0578], ["Ga", 0.0, 0.5, 0.0928], ["Ga", 0.1667, 0.8333, 0.0928], ["Ga", 0.0, 0.0, 0.0928], ["Ga", 0.1667, 0.3333, 0.0928], ["Ga", 0.3333, 0.6667, 0.0928], ["Ga", 0.3333, 0.1667, 0.0928], ["Ga", 0.5, 0.5, 0.0928], ["Ga", 0.6667, 0.8333, 0.0928], ["Ga", 0.5, 0.0, 0.0928], ["Ga", 0.6667, 0.3333, 0.0928], ["Ga", 0.8333, 0.6667, 0.0928], ["Ga", 0.8333, 0.1667, 0.0928], ["N", 0.1667, 0.6667, 0.1042], ["N", 0.3333, 1.0, 0.1042], ["N", 0.1667, 0.1667, 0.1042], ["N", 0.3333, 0.5, 0.1042], ["N", 0.5, 0.8333, 0.1042], ["N", 0.5, 0.3333, 0.1042], ["N", 0.6667, 0.6667, 0.1042], ["N", 0.8333, 1.0, 0.1042], ["N", 0.6667, 0.1667, 0.1042], ["N", 0.8333, 0.5, 0.1042], ["N", 0.0, 0.8333, 0.1042], ["N", 1.0, 0.3333, 0.1042], ["Ga", 0.1667, 0.6667, 0.1392], ["Ga", 0.3333, 1.0, 0.1392], ["Ga", 0.1667, 0.1667, 0.1392], ["Ga", 0.3333, 0.5, 0.1392], ["Ga", 0.5, 0.8333, 0.1392], ["Ga", 0.5, 0.3333, 0.1392], ["Ga", 0.6667, 0.6667, 0.1392], ["Ga", 0.8333, 1.0, 0.1392], ["Ga", 0.6667, 0.1667, 0.1392], ["Ga", 0.8333, 0.5, 0.1392], ["Ga", 0.0, 0.8333, 0.1392], ["Ga", 1.0, 0.3333, 0.1392], ["N", 0.0, 0.5, 0.1506], ["N", 0.1667, 0.8333, 0.1506], ["N", 0.0, 0.0, 0.1506], ["N", 0.1667, 0.3333, 0.1506], ["N", 0.3333, 0.6667, 0.1506], ["N", 0.3333, 0.1667, 0.1506], ["N", 0.5, 0.5, 0.1506], ["N", 0.6667, 0.8333, 0.1506], ["N", 0.5, 0.0, 0.1506], ["N", 0.6667, 0.3333, 0.1506], ["N", 0.8333, 0.6667, 0.1506], ["N", 0.8333, 0.1667, 0.1506], ["Ga", 0.0, 0.5, 0.1856], ["Ga", 0.1667, 0.8333, 0.1856], ["Ga", 0.0, 0.0, 0.1856], ["Ga", 0.1667, 0.3333, 0.1856], ["Ga", 0.3333, 0.6667, 0.1856], ["Ga", 0.3333, 0.1667, 0.1856], ["Ga", 0.5, 0.5, 0.1856], ["Ga", 0.6667, 0.8333, 0.1856], ["Ga", 0.5, 0.0, 0.1856], ["Ga", 0.6667, 0.3333, 0.1856], ["Ga", 0.8333, 0.6667, 0.1856], ["Ga", 0.8333, 0.1667, 0.1856], ["N", 0.1667, 0.6667, 0.197], ["N", 0.3333, 1.0, 0.197], ["N", 0.1667, 0.1667, 0.197], ["N", 0.3333, 0.5, 0.197], ["N", 0.5, 0.8333, 0.197], ["N", 0.5, 0.3333, 0.197], ["N", 0.6667, 0.6667, 0.197], ["N", 0.8333, 1.0, 0.197], ["N", 0.6667, 0.1667, 0.197], ["N", 0.8333, 0.5, 0.197], ["N", 0.0, 0.8333, 0.197], ["N", 1.0, 0.3333, 0.197], ["H", 0.3333, 1.0, 0.2152], ["H", 0.1667, 0.1667, 0.2152], ["H", 0.3333, 0.5, 0.2152], ["H", 0.5, 0.8333, 0.2152], ["H", 0.6667, 0.6667, 0.2152], ["H", 0.6667, 0.1667, 0.2152], ["H", 0.8333, 0.5, 0.2152], ["H", 0.0, 0.8333, 0.2152], ["H", 1.0, 0.3333, 0.2152], ["Ca", 0.391, 0.6052, 0.5524], ["Ba", 0.9111, 0.621, 0.6081], ["Ca", 0.6537, 0.161, 0.9471], ["O", 0.0024, 0.6716, 0.9786], ["Ca", 0.0874, 0.1189, 0.6891], ["O", 0.2802, 0.1393, 0.5366], ["Ba", 0.8591, 0.7531, 0.6673], ["O", 0.8753, 0.7217, 0.7464], ["O", 0.6131, 0.7985, 0.762], ["O", 0.2088, 0.3694, 0.8207], ["Ba", 0.4743, 0.6114, 0.6772], ["O", 0.4908, 0.4681, 0.9649], ["O", 0.2327, 0.8282, 0.5319], ["Ba", 0.3876, 0.3281, 0.7275], ["O", 0.8762, 0.5431, 0.9038], ["Ca", 0.2985, 0.7956, 0.9437], ["O", 0.6723, 0.6037, 0.6996], ["O", 0.5468, 0.275, 0.7046], ["Ca", 0.0474, 0.6815, 0.7665], ["Ba", 0.0733, 0.1808, 0.558], ["Ca", 0.5368, 0.4667, 0.6157], ["O", 0.989, 0.1944, 0.6603], ["Ba", 0.0303, 0.3915, 0.9371], ["Ba", 0.401, 0.0229, 0.7016], ["Ba", 0.2036, 0.4708, 0.6011], ["O", 0.7104, 0.0144, 0.5942], ["O", 0.7066, 0.3631, 0.9666], ["Ba", 0.5051, 0.6606, 0.9391], ["O", 0.4983, 0.5867, 0.5861], ["O", 0.3575, 0.5096, 0.6362], ["O", 0.1851, 0.4175, 0.5342], ["O", 0.1554, 0.851, 0.9245], ["O", 0.8585, 0.1912, 0.5353], ["Ba", 0.9803, 0.3639, 0.8129], ["O", 0.086, 0.8651, 0.5873], ["O", 0.3736, 0.2782, 0.7782], ["O", 0.7833, 0.7579, 0.9238], ["Ca", 0.0683, 0.8681, 0.5481], ["Ba", 0.4049, 0.518, 0.7929], ["Ca", 0.4202, 0.7766, 0.7418], ["O", 0.0409, 0.9772, 0.9669], ["O", 0.6931, 0.2074, 0.6566], ["O", 0.451, 0.9857, 0.9654], ["Ba", 0.802, 0.7865, 0.7873], ["Ba", 0.2787, 0.13, 0.9349], ["O", 0.1035, 0.0121, 0.6515], ["Ba", 0.7158, 0.2859, 0.887], ["O", 0.5708, 0.1094, 0.7932], ["Ba", 0.7403, 0.6527, 0.8857], ["Ba", 0.705, 0.0667, 0.76], ["Ca", 0.2346, 0.2782, 0.6457], ["O", 0.3295, 0.7191, 0.5807], ["Ca", 0.2499, 0.0719, 0.6138], ["Ca", 0.7104, 0.776, 0.7253], ["Ba", 0.7105, 0.6791, 0.5598], ["O", 0.8981, 0.9804, 0.7134], ["Ba", 0.9153, 0.0386, 0.6238], ["Ba", 0.6592, 0.3767, 0.8065], ["O", 0.6895, 0.4529, 0.5834], ["Ba", 0.1415, 0.1368, 0.8024], ["O", 0.6301, 0.5939, 0.812], ["Ba", 0.656, 0.2186, 0.6114], ["Ba", 0.6228, 0.0236, 0.5551], ["O", 0.2406, 0.6204, 0.9116], ["Ba", 0.8762, 0.0245, 0.9353], ["Ca", 0.0438, 0.9432, 0.739], ["O", 0.5033, 0.4874, 0.5358], ["O", 0.2427, 0.3778, 0.6978], ["Ca", 0.5979, 0.3399, 0.6653], ["O", 0.133, 0.9259, 0.7763], ["O", 0.1504, 0.2577, 0.9199], ["O", 0.9491, 0.4232, 0.6034], ["O", 0.8919, 0.6503, 0.5341], ["O", 0.4302, 0.2616, 0.6364], ["O", 0.2797, 0.6271, 0.9676], ["Ba", 0.9455, 0.3894, 0.6565], ["O", 0.7314, 0.5337, 0.6416], ["O", 0.4323, 0.096, 0.585], ["Ca", 0.1332, 0.4812, 0.7156], ["O", 0.7599, 0.263, 0.8406], ["O", 0.9011, 0.5057, 0.7892], ["O", 0.531, 0.2237, 0.9221], ["O", 0.7005, 0.8387, 0.652], ["Ca", 0.2845, 0.8819, 0.5714], ["Ba", 0.2818, 0.4253, 0.8886], ["O", 0.672, 0.8567, 0.9655], ["O", 0.8658, 0.194, 0.9667], ["Ca", 0.3749, 0.0663, 0.7718], ["O", 0.9463, 0.9575, 0.534], ["O", 0.461, 0.9935, 0.7435], ["O", 0.2236, 0.0787, 0.7168], ["O", 0.1953, 0.6144, 0.7481], ["O", 0.5181, 0.5044, 0.9039], ["O", 0.8029, 0.1907, 0.9161], ["Ca", 0.4835, 0.2915, 0.5588], ["Ba", 0.6626, 0.0313, 0.8244], ["O", 0.5837, 0.797, 0.5335], ["Ca", 0.6251, 0.437, 0.9361], ["Ba", 0.7763, 0.4816, 0.7222], ["Ba", 0.7274, 0.0229, 0.6809], ["O", 0.1615, 0.2154, 0.605], ["O", 0.8761, 0.0883, 0.7988], ["Ca", 0.9587, 0.7699, 0.9448], ["Ca", 0.0989, 0.6867, 0.8979], ["Ba", 0.5187, 0.7838, 0.6131], ["Ba", 0.8763, 0.4253, 0.5558], ["O", 0.6381, 0.2791, 0.5347], ["O", 0.9652, 0.4888, 0.6975], ["O", 0.5274, 0.807, 0.7068]]}, "definitions": "The barrier for holes is the channel's valence edge less the insulator's, and that for electrons is the insulator's conduction edge less the channel's. By our own rule, the glass's valence edge passes over one filled level for every 20 anions, which in oxides usually puts it 0.2 to 0.7 eV under the highest, and with nitrogen can put it further. Its conduction edge passes over up to as many empty levels that are spread over fewer than ten atoms.", "run_times": ["r²SCAN and HSE06 on the channel's crystal (4 atoms): 11 s on 16 vCPUs (Intel Xeon).", "melt, quench and vibrations of the glass with PET-MAD, 6 runs (96 atoms): 1,419 to 2,198 s each on 4 vCPUs (AMD EPYC).", "r²SCAN relaxation of the glass in the DFT code, 6 runs (96 atoms): 370 to 1,364 s each on 16 vCPUs (Intel Xeon).", "levels of the glass in the DFT code, once with HSE06 and twice with dielectric-dependent PBE0, 6 runs (96 atoms): 378 to 647 s each on 16 vCPUs (Intel Xeon).", "melt and quench of the insulator on the channel with PET-MAD, 10 runs (277 atoms): 812 to 1,783 s each on 16 vCPUs (AMD EPYC).", "r²SCAN relaxation of the stack in the DFT code, 10 runs (367 atoms): 680 to 2,554 s each on 16 vCPUs (Intel Xeon)."]}